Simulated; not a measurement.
{"formula": "CaYMo2O8", "space_group": "I-4", "property": "altermagnetism and spin splitting", "method": {"name": "r²SCAN+U (U = 2.7 eV on Mo)", "program": "dft", "known_error": "Its classing of a given order agreed with a second analysis for all 137 antiferromagnets in our tests, so it is as sure as the calculated order and structure."}, "notes": ["These values belong to the calculated collinear order, which may well not be the real one, and another order would have others.", "The remaining notes are on the crystal's structure and ground state.", "The gap in r²SCAN+U may be too narrow, but a U on Mo or W can also open a gap in a crystal that is really a metal.", "r²SCAN+U can choose the wrong magnetic order, or give one to a crystal that really has none.", "A U can give moments to a compound with one d electron that really has none, as it does the metal SrVO₃, and VO₂, whose ions really pair."], "values": {"is_altermagnet": false, "largest_spin_moment_within_a_sphere_μB": 0.46}, "structure": {"cell": {"a": 5.195, "c": 11.231}, "sites": [["Ca", "2a", 0, 0, 0], ["Y", "2c", 0, 0.5, 0.25], ["Mo", "2b", 0, 0, 0.5], ["Mo", "2d", 0, 0.5, 0.75], ["O", "8g", 0.1589, 0.2414, 0.4148], ["O", "8g", 0.1729, 0.7568, 0.8311]], "relaxed_in": "r²SCAN+U (U = 2.7 eV on Mo)", "starting_structure": "a calculated one from the Alexandria database"}, "ground_state": {"method": "r²SCAN+U", "program": "dft", "energy_above_hull_meV_per_atom": 28, "magnetic_order": "antiferromagnetic"}, "notes_on_the_results": {"notes": ["In the calculated order, spins are opposed in half of the Mo2–Mo2 pairs at 5.19 Å and in half at 6.71 Å. An element's sites are numbered as they come in the structure. The real crystal's pattern can be another.", "It isn't an altermagnet, since a translation takes one spin's atoms to the other's, which makes the two spins' bands the same at every k-point. None of the orders that were searched is one."]}}